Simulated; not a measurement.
{"formula": "Al8SbAs7", "space_group": "F-43m", "property": "a dopant's or impurity's charge states, levels and formation energy", "of": {"defect": "I on As's site", "site": ["As", "4b", 0.5, 0.5, 0.5]}, "series": ["Guests on As's site in Al8SbAs7 (F-43m)", "I on As's site in different crystals"], "results": {"r²SCAN": {"method": {"name": "r²SCAN supercell at one k-point, searched from several starting structures in PBEsol, corrected for its size, and set against HSE06's band edges, with the energies of the states that are stable or nearly so from a larger supercell of 128 atoms at four k-points", "program": "VASP 6.6.1 for the supercells and the alignment of the band edges, and our DFT code for the host's permittivities, gap in HSE06 and competing phases, with our own scripts for the search, the relaxations and the size correction", "known_error": "As it's run here, against 16 measured levels of s and p elements on a site (12 in Si or Ge), this method was 0.09 eV off on average, or 7% of the gap (34% at worst), where guessing mid-gap is 31% off. That passed our mark. It gave no value for 2 more. The tests of the method as it's run here weren't blind: the calculation, and our rules for which values count, were refined after results on those cases had been seen, though nothing was fitted to them. Formation energies were checked only for 8 interstitial 3d metals in Si, and were 0.43 eV (16%) from measured ones on average, and mostly too low.", "formation_energies": "They are VASP's, all lowered by 0.03 eV, which is our DFT code's difference from it on single points at a charge of +2, each with its own elements. That is because VASP's PAW files here are lighter."}, "values": {"host_band_gap_in_HSE06_eV": 1.65, "stable_charges": [2, 1, 0], "further_charges_may_be_stable": true, "transition_levels": [{"charges": "+2/+1", "above_valence_band_eV": 1.38, "below_conduction_band_eV": 0.28}, {"charges": "+1/0", "above_valence_band_eV": 1.41, "below_conduction_band_eV": 0.24}], "formation_energy_with_fermi_level_at_valence_band_top_eV": {"+2": 0.12, "+1": 1.5, "0": 2.91}, "formation_energy_with_fermi_level_in_mid_gap_eV": 1.77, "growth_for_these_energies": {"favours_the_defect": "most", "chemical_potentials_from_elements_at_0_K_eV": {"I": -1.06, "As": -1.25}, "in_equilibrium_with": ["the phases into which the crystal would decompose, in its place", "elemental Al", "I₂ gas at 1000 K and 1 bar", "solid AlAs from the Materials Project"]}, "unpaired_electrons": {"+2": 0, "+1": 1, "0": 0}}, "bader_charges": {"method": "Bader's partition of r²SCAN's density in our DFT code, on VASP's structures and spins, in units of e. They are usually much smaller than formal charges.", "by_the_cell's_charge": {"+2": {"guest": -0.84, "atom_that_it_replaces": -2.09, "nearest_neighbours": [{"element": "Al", "count": 4, "mean_charge": 2.05, "in_the_perfect_crystal": 2.09}]}, "+1": {"guest": -0.83, "atom_that_it_replaces": -2.09, "nearest_neighbours": [{"element": "Al", "count": 4, "mean_charge": 2.02, "in_the_perfect_crystal": 2.09}]}, "0": {"guest": -0.82, "atom_that_it_replaces": -2.09, "nearest_neighbours": [{"element": "Al", "count": 3, "mean_charge": 2.06, "in_the_perfect_crystal": 2.09}]}}}, "second_code": {"method": "Our DFT code repeated the stable states in r²SCAN as single points on VASP's structures and spins, with its own PAW files and its own energies of the elements. It then searched each for a lower electronic state, with the spin free and the atoms held. The structures, the band edges, any change in a larger supercell and any hydrogen-like estimate are taken from the first calculation, so those aren't checked.", "levels_above_valence_band": {"(+2/+1)": {"VASP_eV": 1.38, "dft_eV": 1.38, "difference_as_percent_of_the_gap": 0.1}, "(+1/0)": {"VASP_eV": 1.41, "dft_eV": 1.44, "difference_as_percent_of_the_gap": 1.6}}, "formation_energy_from_the_elements_in_mid_gap": {"VASP_eV": 1.99, "dft_eV": 1.96, "difference_as_percent": -1.6}, "search_by_charge": {"+2": "It found no state more than 0.05 eV lower.", "+1": "It found no state more than 0.05 eV lower.", "0": "It found no state more than 0.05 eV lower."}}}, "HSE06": {"method": {"name": "HSE06 supercell at one k-point, with the atoms relaxed from where r²SCAN left them after a search in PBEsol, and corrected for its size, with r²SCAN's changes of energy in a larger supercell of 128 atoms at four k-points", "program": "Our DFT code, after the semilocal runs in VASP 6.6.1, with our own scripts for the search, the relaxations and the size correction", "known_error": "As it's run here, against 18 measured levels of s and p elements on a site (13 in Si or Ge), this method was 0.08 eV off on average, or 9% of the gap (36% at worst), and mostly too high, where guessing mid-gap is 32% off. That passed our mark. The tests of the method as it's run here weren't blind: the calculation, and our rules for which values count, were refined after results on those cases had been seen, though nothing was fitted to them."}, "values": {"host_band_gap_eV": 1.66, "stable_charges": [2, 1, 0], "further_charges_may_be_stable": true, "transition_levels": [{"charges": "+2/+1", "above_valence_band_eV": 1.32, "below_conduction_band_eV": 0.34, "doubt": "One of its states may have a widely spread carrier, so it is less sure"}, {"charges": "+1/0", "above_valence_band_eV": 1.46, "below_conduction_band_eV": 0.2, "doubt": "One of its states may have a widely spread carrier, so it is less sure"}]}, "second_code": {"method": "For a random sample, VASP repeated this study in HSE06 with its own PAW files, from the same structures of r²SCAN's, which it relaxed. It shares the host's gap, the step from the supercell's k-point to the valence-band top, the permittivity and r²SCAN's changes in a larger supercell. It tried only the spins that r²SCAN had, and made no search for a lower state.", "levels_above_valence_band": {"(+2/+1)": {"dft_eV": 1.32, "VASP_eV": 1.33, "difference_as_percent_of_the_gap": 0.1}, "(+1/0)": {"dft_eV": 1.46, "VASP_eV": 1.47, "difference_as_percent_of_the_gap": 0.4}}, "formation_energy_from_the_elements_in_mid_gap": {"dft_eV": 1.93, "VASP_eV": 1.92, "difference_as_percent": -0.3}}}, "DD-RSH-CAM": {"method": {"name": "DD-RSH-CAM supercell at one k-point, with the atoms relaxed from where r²SCAN left them after a search in PBEsol, and corrected for its size, with r²SCAN's changes of energy in a larger supercell of 128 atoms at four k-points", "program": "Our DFT code, after the semilocal runs in VASP 6.6.1, with our own scripts for the search, the relaxations and the size correction", "known_error": "As it's run here, against 16 measured levels of s and p elements on a site (13 in Si or Ge), this method was 0.10 eV off on average, or 10% of the gap (42% at worst), and mostly too high, where guessing mid-gap is 31% off. That passed our mark. It gave no value for 2 more. The tests of the method as it's run here weren't blind: the calculation, and our rules for which values count, were refined after results on those cases had been seen, though nothing was fitted to them."}, "values": {"host_band_gap_eV": 1.78, "stable_charges": [2, 1, 0], "further_charges_may_be_stable": true, "transition_levels": [{"charges": "+2/+1", "above_valence_band_eV": 1.35, "below_conduction_band_eV": 0.43, "doubt": "One of its states may have a widely spread carrier, so it is less sure"}, {"charges": "+1/0", "above_valence_band_eV": 1.52, "below_conduction_band_eV": 0.26, "doubt": "One of its states may have a widely spread carrier, so it is less sure"}]}, "second_code": {"method": "For a random sample, VASP repeated this study in DD-RSH-CAM with its own PAW files, from the same structures of r²SCAN's, which it relaxed. It shares the host's gap, the step from the supercell's k-point to the valence-band top, the permittivity and r²SCAN's changes in a larger supercell. It tried only the spins that r²SCAN had, and made no search for a lower state.", "levels_above_valence_band": {"(+2/+1)": {"dft_eV": 1.35, "VASP_eV": 1.48, "difference_as_percent_of_the_gap": 7.2}, "(+1/0)": {"dft_eV": 1.52, "VASP_eV": 1.62, "difference_as_percent_of_the_gap": 6.0}}}}}, "agreement": "The functionals r²SCAN, HSE06 and DD-RSH-CAM agree that this defect can turn positive (a donor level), and that it is stable at a charge of +2, +1 and 0. A level counts here however deep it is, and needn't dope the crystal. Further charges may be stable in each. Of the levels that can be compared, (+2/+1) differs most: r²SCAN, HSE06 and DD-RSH-CAM put it 84%, 80% and 76% of the way up their gaps, and differ by 8% of the gap. These results aren't independent: the hybrids start from r²SCAN's structures and spins, or from each other's, and try no other charge, and r²SCAN takes HSE06's band edges.", "formation_energy_from_the_elements_in_mid_gap": {"about": "The guest comes from its element at 0 K, and any atom that it replaces returns to its own, so no compound limits their chemical potentials. The Fermi level is in the middle of HSE06's gap, and each method has its own lowest charge there. The elements have r²SCAN's structures and magnetic orders in each method, but for weak moments and moves worth under 0.05 eV, and any change that r²SCAN found in a larger supercell is added in each. Unless it's noted otherwise, the r²SCAN and rev-vdW-DF2 values are VASP's, shifted by our DFT code's difference from it on single points in r²SCAN. The HSE06 value comes from the same code and supercells as its levels, with no dispersion forces. The rev-vdW-DF2 value comes from single points in VASP on r²SCAN's structures and spins, at each charge within 0.5 eV of the lowest in r²SCAN. HSE06's and rev-vdW-DF2's formation energies haven't been checked against measurements.", "r²SCAN": {"program": "VASP, shifted towards our DFT code", "charge": 2, "energy_eV": 1.96}, "HSE06": {"program": "our DFT code", "charge": 2, "energy_eV": 1.93, "by_charge_with_fermi_level_at_valence_band_top_eV": {"+2": 0.27, "+1": 1.59, "0": 3.05}}, "rev-vdW-DF2": {"program": "VASP, shifted towards our DFT code", "charge": 2, "energy_eV": 1.88}, "agreement": {"on_the_sign": "they agree", "spread_eV": 0.08, "spread_as_percent_of_the_mean_size": 4}}, "explaining_quantities": {"about": "These are for the first supercell, and the charges that came out stable, except those whose energy is only an estimate. Each functional relaxes from the last one's structure, and stops once it's predicted to gain under 8 meV more (16 in r²SCAN, after its first step), so distances may be a few hundredths of an Å off its own minimum, or still the last one's. One k-point can split bonds that should be equal, by as much as 6% for a soft centre in a narrow gap, and so a splitting of that size doesn't show a real distortion. A guest's move off its site may be false too. Orbitals are Kohn–Sham ones at the supercell's one k-point, which misses the band edges, and count from that functional's own valence-band top with no correction for the cell's charge, so they aren't transition levels. The nearest atoms needn't all be bonded.", "host_band_edges_on_r²SCAN's_structure_with_the_mean_potentials_aligned": {"r²SCAN": {"valence_band_top_eV": 0.0, "conduction_band_bottom_eV": 1.37}, "HSE06": {"valence_band_top_eV": -0.25, "conduction_band_bottom_eV": 1.4}}, "host_static_permittivity_in_r²SCAN_principal_values": [10.5, 10.5, 10.5], "r²SCAN": {"moments_and_shares": "within VASP's atomic spheres", "nearest_atoms_of_the_replaced_atom_Å": {"Al": [2.48, 2.48, 2.48, 2.48]}, "by_charge": {"+2": {"no_atom_moved_in_this_functional": true, "nearest_atoms_Å": {"Al": [2.84, 2.87, 2.87, 2.87]}, "guest_off_its_site_Å": 0.03, "largest_move_of_a_host_atom_Å": 0.39, "the_cell's_moment_μB": 0, "highest_filled_orbital": {"eV": -0.25, "percent_on_the_guest": 0}, "lowest_empty_orbital": {"eV": 1.45, "percent_on_the_guest": 5}}, "+1": {"no_atom_moved_in_this_functional": true, "nearest_atoms_Å": {"Al": [2.88, 2.9, 2.91, 2.92]}, "guest_off_its_site_Å": 0.02, "largest_move_of_a_host_atom_Å": 0.44, "the_cell's_moment_μB": 1, "moment_on_the_guest_μB": 0.0, "highest_filled_orbital": {"eV": 1.27, "percent_on_the_guest": 4}, "lowest_empty_orbital": {"eV": 1.49, "percent_on_the_guest": 4}}, "0": {"nearest_atoms_Å": {"Al": [2.8, 2.81, 2.82, 3.77]}, "guest_off_its_site_Å": 0.01, "largest_move_of_a_host_atom_Å": 1.28, "the_cell's_moment_μB": 0, "highest_filled_orbital": {"eV": 0.93, "percent_on_the_guest": 1}, "lowest_empty_orbital": {"eV": 1.94, "percent_on_the_guest": 4}}}}, "HSE06": {"moments_and_shares": "Hirshfeld's and Voronoi's, in our DFT code", "nearest_atoms_of_the_replaced_atom_Å": {"Al": [2.48, 2.48, 2.48, 2.48]}, "by_charge": {"+2": {"nearest_atoms_Å": {"Al": [2.85, 2.87, 2.87, 2.87]}, "guest_off_its_site_Å": 0.02, "largest_move_of_a_host_atom_Å": 0.38, "the_cell's_moment_μB": 0, "highest_filled_orbital": {"eV": -0.27, "percent_on_the_guest": 0}, "lowest_empty_orbital": {"eV": 1.75, "percent_on_the_guest": 2}}, "+1": {"nearest_atoms_Å": {"Al": [2.88, 2.91, 2.91, 2.93]}, "guest_off_its_site_Å": 0.01, "largest_move_of_a_host_atom_Å": 0.44, "the_cell's_moment_μB": 1, "moment_on_the_guest_μB": 0.02, "highest_filled_orbital": {"eV": 1.43, "percent_on_the_guest": 2}, "lowest_empty_orbital": {"eV": 1.81, "percent_on_the_guest": 2}}, "0": {"nearest_atoms_Å": {"Al": [2.8, 2.82, 2.82, 3.75]}, "guest_off_its_site_Å": 0.01, "largest_move_of_a_host_atom_Å": 1.28, "the_cell's_moment_μB": 0, "highest_filled_orbital": {"eV": 1.05, "percent_on_the_guest": 1}, "lowest_empty_orbital": {"eV": 2.25, "percent_on_the_guest": 2}}}}, "DD-RSH-CAM": {"moments_and_shares": "Hirshfeld's and Voronoi's, in our DFT code", "nearest_atoms_of_the_replaced_atom_Å": {"Al": [2.48, 2.48, 2.48, 2.48]}, "by_charge": {"+2": {"nearest_atoms_Å": {"Al": [2.84, 2.86, 2.86, 2.86]}, "guest_off_its_site_Å": 0.02, "largest_move_of_a_host_atom_Å": 0.38, "the_cell's_moment_μB": 0, "highest_filled_orbital": {"eV": -0.27, "percent_on_the_guest": 0}, "lowest_empty_orbital": {"eV": 1.88, "percent_on_the_guest": 2}}, "+1": {"nearest_atoms_Å": {"Al": [2.88, 2.9, 2.9, 2.92]}, "guest_off_its_site_Å": 0.01, "largest_move_of_a_host_atom_Å": 0.43, "the_cell's_moment_μB": 1, "moment_on_the_guest_μB": 0.02, "highest_filled_orbital": {"eV": 1.36, "percent_on_the_guest": 2}, "lowest_empty_orbital": {"eV": 1.93, "percent_on_the_guest": 2}}, "0": {"nearest_atoms_Å": {"Al": [2.8, 2.81, 2.81, 3.74]}, "guest_off_its_site_Å": 0.02, "largest_move_of_a_host_atom_Å": 1.27, "the_cell's_moment_μB": 0, "highest_filled_orbital": {"eV": 1.02, "percent_on_the_guest": 1}, "lowest_empty_orbital": {"eV": 2.38, "percent_on_the_guest": 2}}}}}, "structure": {"host": {"relaxed_in": "r²SCAN", "relaxed_by": "our DFT code", "cell": {"a": 11.485}, "sites": [["Al", "16e", 0.13, 0.13, 0.13], ["Al", "16e", 0.6246, 0.6246, 0.6246], ["Sb", "4a", 0, 0, 0], ["As", "4b", 0.5, 0.5, 0.5], ["As", "24g", 0.5005, 0.25, 0.25]], "starting_structure": "an ordered model of a disordered alloy, made by putting other elements into a structure from the Materials Project or the Crystallography Open Database and relaxing it with the learned potential PET-OMat"}, "defect_in_r²SCAN": {"supercell_vectors_Å": [[0.0, 11.485, 0.0], [-11.485, 0.0, 0.0], [0.0, 0.0, 11.485]], "the_16_nearest_atoms_from_the_guest_by_charge_Å": {"+2": [["Al", -1.64, -1.64, 1.64], ["Al", 1.67, -1.62, -1.67], ["Al", -1.62, 1.67, -1.67], ["Al", 1.67, 1.67, 1.62], ["As", -2.89, 0.03, 2.89], ["As", 0.03, -2.89, 2.89], ["As", -2.89, -2.89, -0.03], ["As", 0.0, 2.92, 2.88], ["As", 2.92, 0.0, 2.88], ["As", 2.92, -2.89, 0.0], ["As", -2.89, 2.92, 0.0], ["As", 0.0, -2.89, -2.92], ["As", -2.89, 0.0, -2.92], ["As", 2.93, 2.93, -0.05], ["As", 2.93, 0.05, -2.93], ["As", 0.05, 2.93, -2.93]], "+1": [["Al", -1.67, -1.67, 1.65], ["Al", 1.68, -1.66, -1.69], ["Al", -1.67, 1.68, -1.69], ["Al", 1.69, 1.69, 1.67], ["As", -2.9, 0.02, 2.89], ["As", 0.03, -2.9, 2.89], ["As", -0.02, 2.91, 2.89], ["As", 2.91, -0.02, 2.89], ["As", -2.9, -2.9, -0.04], ["As", 2.91, -2.9, 0.0], ["As", -2.9, 2.91, 0.0], ["As", -0.02, -2.9, -2.92], ["As", -2.9, -0.02, -2.92], ["As", 2.92, 2.92, -0.05], ["As", 2.91, 0.04, -2.92], ["As", 0.04, 2.91, -2.93]], "0": [["Al", -1.62, -1.62, 1.61], ["Al", -1.62, 1.63, -1.63], ["Al", 1.63, -1.62, -1.63], ["Al", 2.18, 2.18, 2.17], ["As", 2.89, 2.89, -0.08], ["As", -2.88, 0.01, 2.9], ["As", 0.01, -2.88, 2.9], ["As", -0.01, -2.89, -2.9], ["As", -2.89, -0.01, -2.9], ["As", -2.89, 2.91, 0.0], ["As", 2.91, -2.89, 0.0], ["As", -2.9, -2.9, -0.01], ["As", -0.05, 2.92, 2.89], ["As", 2.92, -0.05, 2.89], ["As", 0.01, 2.92, -2.9], ["As", 2.92, 0.01, -2.9]]}}}, "notes": {"on all the methods": ["Charges from +2 to 0 were calculated, in a supercell of 64 atoms whose images lie 11.5 Å apart. There, at one mean-value k-point, away from Γ, VASP relaxed 46 defect structures with PBEsol, and then, with r²SCAN, the best at each charge that the defect held. A relaxation stops, often at its first step in the second functional, once it is predicted to gain under 4 meV more in the first or 8 meV in the second (16 after its first step), and that gain is counted. One that runs out of steps may have up to 50 meV left. The size correction (after Kumagai and Oba) uses a static permittivity of 10.5. Of the structures in PBEsol, 20 began from random distortions on the reported site, at charges of +2, +1 and 0. Where PBEsol left other forms near the best there, the lowest few were relaxed in r²SCAN too. Last, three in PBEsol began from the best structure of a nearby charge. That stage found no clearly lower state that is counted. Each of two sites of As had its own search through the charges. The numbers here are for the site As1, on which the defect costs least in r²SCAN, to within 0.05 eV, at a charge of 0.", "No run was made at a negative charge, since the search stops where PBEsol shows no level of the defect's own for more electrons, so such a state isn't ruled out.", "The levels on the other site are only for information, and are from r²SCAN's energies in the first supercell, counted from HSE06's valence-band top. On As2 it costs 0.14 eV less in mid-gap, and has (+2/0) at 1.45 eV.", "Only the nearest neighbours are listed, so longer bonds may be left out.", "An element's sites are numbered in the order in which the structure lists them.", "Every value leaves out spin–orbit coupling, which in r²SCAN narrows the host's gap by 0.13 eV (9%).", "The host was relaxed with its symmetry kept. On a coarser k-mesh that both codes took, VASP's gap with the supercell's PAW files differs from our DFT code's in HSE06 by +0.020 eV (+1.2%), and in DD-RSH-CAM by +0.085 eV (+4.8%). The conduction-band bottom is set by our DFT code's gap, so depths below it from VASP's cells would change by as much against VASP's own.", "DD-RSH-CAM's share of exact exchange comes from the electronic permittivity in r²SCAN, and wasn't made self-consistent. Fitted to the screening in the random-phase approximation on r²SCAN's bands, its inverse range is 1.18 Å⁻¹.", "The search can still miss a lower structure. In 91 settled defects of a random sample, twelve further random starting structures at each charge that they held lowered the least energy at some Fermi level by over 0.1 eV in 11, in r²SCAN's first supercell. The median of those falls was 0.4 eV (17% of the gap), and the largest 1.9 eV. Counting unstable charges too, 27 of 424 states fell by over 0.1 eV. This record's values include no such further random structures.", "To scale any error here, 0.1 eV is 6% of this crystal's gap in HSE06. The tests and other runs of ours that the methods' notes cite mostly used earlier builds of the programs."], "on r²SCAN": ["Aligned by the mean electrostatic potential, HSE06's valence-band top lies 0.25 eV below r²SCAN's, and its conduction-band bottom 0.03 eV above r²SCAN's, whose gap is 1.37 eV with the supercell's settings. Unless it is said below, a deep level stays put while those edges move, so its depth changes by that edge's shift.", "With r²SCAN, VASP also relaxed the states that are stable or nearly so in a larger supercell, of 128 atoms whose images lie 16.2 Å apart, and corrected them likewise. That changed their energies by −0.01 eV at +2, +0.06 eV at +1 and +0.14 eV at 0. In that cell they and the perfect crystal were last relaxed with four k-points in place of one, which by itself changed their energies by up to 0.02 eV, except that a state with a trapped or a widely spread carrier kept one, and takes that change from a state without it. The results include those changes, while the structures and the relaxation that follows a capture are the first cell's. Any other charge takes the change of the nearest one that was repeated. Counting from the valence-band top, the first cell alone gave (+2/+1) at 1.31 eV; (+1/0) at 1.33 eV.", "At a charge of +1 the electron has a wide orbital made of the band's own states, so that electron's energy is counted from the conduction-band bottom, and moves with it from r²SCAN to HSE06.", "At a charge of +2, it has 4 Al at 2.84 to 2.87 Å, where As had 4 Al at 2.48 Å. At a charge of +1, with one unpaired electron and 42% of the atoms' spin on six Al, it has 4 Al at 2.88 to 2.92 Å, where As had 4 Al at 2.48 Å. At a charge of 0, it has 3 Al at 2.81 Å, where As had 4 Al at 2.48 Å (of which 1 Al is now 3.77 Å away), and one Al atom has moved 1.3 Å away from the defect's site.", "These energies put the crystal 20 meV per atom above its competing phases of other formulas, which is within the functional's error, so it is taken as level with them, which narrows the chemical potentials' range or fixes them.", "The following capture's numbers are only for information, and aren't settled, since a carrier has a wide orbital, which so small a cell confines. At a charge of +1 the defect can capture a hole from the valence-band top, which frees 1.38 eV. The atoms then move, by 0.6 amu^½ Å in mass-weighted distance, and give 0.08 eV to phonons, so the emission peaks at 1.30 eV. They relax too little within the cell for the phonons' energy to be told from noise, but by a classical estimate the band is 0.15 eV wide at half its height at 300 K. As it came, that energy is 44 meV, for a Huang–Rhys factor of 1.8, which is only for information. The two states' parabolas cross 5.5 eV up, which is the classical barrier to capture without light. Any error in HSE06's gap passes into these energies.", "I₂ is taken as no richer than at 1000 K and 1 bar, and all else is at 0 K.", "The supercell's shape and volume were held, and the strain around this I reaches its images, so the formation energies may be too high or too low.", "The charge +1 is stable by only 0.02 eV, which is within this method's error, so it may not be stable at all.", "The chemical potentials rest on energies at 0 K in r²SCAN, by our DFT code, of the elements, the host and any competing phases, each relaxed within its symmetry and searched for lower magnetic states in small cells. Those phases were picked from lists of known and predicted crystals by earlier calculations and learned potentials' estimates, so one may have been missed. Unmeasured cells that seem to be only the host with a little of the guest weren't counted."], "on HSE06": ["Our DFT code then relaxed the perfect cell and three of the defect's structures in HSE06, on the same lattice. The perfect cell's atoms moved by up to 0.01 Å, which gained 0.00 eV, and the defect's structures were given the same moves beforehand. The valence-band top and the gap of 1.66 eV are HSE06's by our DFT code for the crystal's own cell, whose atoms were relaxed likewise, but on a k-mesh and with its symmetry kept. That widened the gap by 0.01 eV.", "A carrier is widely spread in the hybrid. Such an electron's level is less sure.", "At each structure's end our DFT code searched for a lower electronic state, with the net spin free. The atoms were held in that search, so it can miss a state that is lower only once they have moved. For the states that count it found none more than 0.03 eV lower.", "With r²SCAN, VASP also relaxed the states that are stable or nearly so in a larger supercell, of 128 atoms whose images lie 16.2 Å apart, and corrected them likewise. That changed their energies by −0.01 eV at +2, +0.06 eV at +1 and +0.14 eV at 0. In that cell they and the perfect crystal were last relaxed with four k-points in place of one, which by itself changed their energies by up to 0.02 eV, except that a state with a trapped or a widely spread carrier kept one, and takes that change from a state without it. HSE06 wasn't run in that cell, and its energies at those charges are given the same changes. Any other charge takes the change of the nearest one that was repeated.", "As the Fermi level rises through the gap, the defect's charge goes from +2 to +1, then 0. (+2/+1) lies 1.32 eV above the valence-band top and 0.34 eV below the conduction-band bottom. (+1/0) lies 1.46 eV above the valence-band top and 0.20 eV below the conduction-band bottom. No negative state was found to be stable in the gap.", "Counting from the valence-band top, the study from r²SCAN's energies, in HSE06's gap of 1.65 eV on r²SCAN's structure, has (+2/+1) at 1.38 eV; (+1/0) at 1.41 eV.", "At a charge of +2, it has 4 Al at 2.86 Å, where As had 4 Al at 2.48 Å. At a charge of +1, with one unpaired electron, it has 4 Al at 2.88 to 2.93 Å, where As had 4 Al at 2.48 Å. At a charge of 0, it has 3 Al at 2.81 Å, where As had 4 Al at 2.48 Å (of which 1 Al is now 3.75 Å away), and one Al atom has moved 1.3 Å away from the defect's site.", "The defect's own relaxation in HSE06 gained 0.01 eV at +2, 0.01 eV at +1 and 0.02 eV at 0. At a charge of +1 a carrier has a wide orbital, which in so small a cell gains up to 0.09 eV too much by exchange with itself, so it may be bound that much less.", "The following capture's numbers are only for information, and aren't settled, since a carrier has a wide orbital, which so small a cell confines. At a charge of +1 the defect can capture a hole from the valence-band top, which frees 1.32 eV. The atoms then move, by 0.6 amu^½ Å in mass-weighted distance, and give 0.09 eV to phonons, so the emission peaks at 1.23 eV. They relax too little within the cell for the phonons' energy to be told from noise, but by a classical estimate the band is 0.16 eV wide at half its height at 300 K. As it came, that energy is 44 meV, for a Huang–Rhys factor of 2.1, which is only for information. The two states' parabolas cross 4.1 eV up, which is the classical barrier to capture without light. Any error in HSE06's gap passes into these energies.", "The charge +1 is stable by only 0.07 eV, which is within this method's error, so it may not be stable at all."], "on DD-RSH-CAM": ["Our DFT code then relaxed the perfect cell and three of the defect's structures in DD-RSH-CAM, on the same lattice. The perfect cell's atoms moved by up to 0.01 Å, which gained 0.00 eV, and the defect's structures were given the same moves beforehand. The valence-band top and the gap of 1.78 eV are DD-RSH-CAM's by our DFT code for the crystal's own cell, whose atoms were relaxed likewise, but on a k-mesh and with its symmetry kept. That hardly changed the gap. DD-RSH-CAM's share of exact exchange falls from 100% at short range to 12% at long range, which is the inverse of the crystal's electronic permittivity, and is half way between at 0.4 Å.", "A carrier is widely spread in the hybrid. Such an electron's level is less sure.", "At each structure's end our DFT code searched for a lower electronic state, with the net spin free. The atoms were held in that search, so it can miss a state that is lower only once they have moved. For the states that count it found none more than 0.03 eV lower.", "With r²SCAN, VASP also relaxed the states that are stable or nearly so in a larger supercell, of 128 atoms whose images lie 16.2 Å apart, and corrected them likewise. That changed their energies by −0.01 eV at +2, +0.06 eV at +1 and +0.14 eV at 0. In that cell they and the perfect crystal were last relaxed with four k-points in place of one, which by itself changed their energies by up to 0.02 eV, except that a state with a trapped or a widely spread carrier kept one, and takes that change from a state without it. DD-RSH-CAM wasn't run in that cell, and its energies at those charges are given the same changes. Any other charge takes the change of the nearest one that was repeated.", "As the Fermi level rises through the gap, the defect's charge goes from +2 to +1, then 0. (+2/+1) lies 1.35 eV above the valence-band top and 0.43 eV below the conduction-band bottom. (+1/0) lies 1.52 eV above the valence-band top and 0.26 eV below the conduction-band bottom. No negative state was found to be stable in the gap.", "Counting from the valence-band top, the study from r²SCAN's energies, in HSE06's gap of 1.7 eV, has (+2/+1) at 1.38 eV; (+1/0) at 1.41 eV. That puts (+2/+1) 0.28 eV and (+1/0) 0.24 eV below HSE06's conduction-band bottom.", "At a charge of +2, it has 4 Al at 2.85 Å, where As had 4 Al at 2.48 Å. At a charge of +1, with one unpaired electron, it has 4 Al at 2.88 to 2.92 Å, where As had 4 Al at 2.48 Å. At a charge of 0, it has 3 Al at 2.81 Å, where As had 4 Al at 2.48 Å (of which 1 Al is now 3.74 Å away), and one Al atom has moved 1.3 Å away from the defect's site.", "The defect's own relaxation in DD-RSH-CAM gained 0.01 eV at +2, 0.01 eV at +1 and 0.02 eV at 0. At a charge of +1 a carrier has a wide orbital, which in so small a cell gains up to 0.19 eV too much by exchange with itself, so it may be bound that much less.", "The following capture's numbers are only for information, and aren't settled, since a carrier has a wide orbital, which so small a cell confines. At a charge of +1 the defect can capture a hole from the valence-band top, which frees 1.35 eV. The atoms then move, by 0.6 amu^½ Å in mass-weighted distance, and give 0.08 eV to phonons, so the emission peaks at 1.26 eV. They relax too little within the cell for the phonons' energy to be told from noise, but by a classical estimate the band is 0.15 eV wide at half its height at 300 K. As it came, that energy is 45 meV, for a Huang–Rhys factor of 1.9, which is only for information. The two states' parabolas cross 4.8 eV up, which is the classical barrier to capture without light. Any error in DD-RSH-CAM's gap passes into these energies.", "The charge +1 is stable by only 0.08 eV, which is within this method's error, so it may not be stable at all."]}, "run_times": ["HSE06 single point, with a search for lower states, in our DFT code, 2 runs (64 atoms): 98 to 121 s each on 8 vCPUs (AMD EPYC, Intel Xeon).", "HSE06 relaxation, with a search for lower states, in our DFT code, 4 runs (64 atoms): 130 to 350 s each on 8 vCPUs (AMD EPYC, Intel Xeon).", "HSE06 band edges of the host in our DFT code (16 atoms): 17 s on 16 vCPUs (AMD EPYC).", "HSE06 relaxation of the host's own cell in our DFT code (16 atoms): 30 s on 8 vCPUs (AMD EPYC).", "HSE06 band edges of the host in our DFT code (16 atoms): 30 s on 8 vCPUs (AMD EPYC).", "DD-RSH-CAM single point, with a search for lower states, in our DFT code, 2 runs (64 atoms): 143 to 166 s each on 8 vCPUs (AMD EPYC, Intel Xeon).", "DD-RSH-CAM relaxation, with a search for lower states, in our DFT code, 4 runs (64 atoms): 114 to 462 s each on 8 vCPUs (AMD EPYC, Intel Xeon).", "DD-RSH-CAM band edges of the host in our DFT code (16 atoms): 21 s on 16 vCPUs (AMD EPYC).", "DD-RSH-CAM relaxation of the host's own cell in our DFT code (16 atoms): 45 s on 8 vCPUs (AMD EPYC).", "HSE06 single point of a reference in our DFT code, 2 runs (2 to 4 atoms): 17 to 28 s each on 8 vCPUs (AMD EPYC).", "r²SCAN single point, with a search for lower states, in our DFT code, 4 runs (64 atoms): 43 to 65 s each on 8 vCPUs (AMD EPYC, Intel Xeon).", "r²SCAN single point of a reference in our DFT code, 2 runs (2 to 4 atoms): 3 to 5 s each on 8 vCPUs (AMD EPYC)."]}